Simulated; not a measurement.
{"material": "amorphous Mg₀.₉Ge₀.₁O₁.₁ on InGaAs₂", "family": "amorphous insulators on silicon, germanium and other cubic channels", "design": {"channel": "InGaAs2", "host": "Mg", "guest": "Ge", "share": 0.1, "nitrogen": 0}, "what": "one cell of amorphous Mg₀.₉Ge₀.₁O₁.₁", "formula": "Mg55Ge6O67", "method": "Quenched from the melt with the learned potential PET-MAD, which also gave the vibrations, and relaxed with its cell in r²SCAN (our DFT code). The gap with vibrations is from one snapshot, so its difference from the gap at rest is noisy. A gap is at Γ. It passes over one filled level for every 20 anions, and up to as many empty ones that are spread over fewer than ten atoms. The optical permittivity is from r²SCAN in VASP.", "check_against_measurements": {"summary": "This method failed its check, against internal photoemission from one group on 12 channels and photoemission from seven groups on silicon. Between channels, a change in the insulator's conduction edge over the channel's valence edge was 0.68 eV off (root mean square), where 0.5 was allowed and predicting no change gives 0.70. A change of insulator was 0.69 eV off for electrons, against 0.64, and 0.87 for holes, against 0.92. Without silica, both were about twice as far off as predicting no change. Against internal photoemission, the conduction edges of insulators other than silica lay 0.5 eV too low on silicon, on average, and 0.5 eV too high on germanium. Barriers for holes were 0.7 eV too high on average, and Al₂O₃'s and HfO₂'s on silicon 0.9 to 2.3 eV too high. Nine of the alloy channels weren't compared, SiGe among them. The channel's gap, which the barrier for electrons subtracts, is unchecked, as are the density, the permittivity and the bonds.", "properties": {}}, "caveats": ["By our own rule, a cell is partly crystallised if its cations' strongest Bragg peak is over half a perfect crystal's. Glassy ones have 0.15 to 0.4 of it, and some lie between.", "The hybrid's gaps of these glasses can miss those of real films by about 2 eV either way. Silica's is 9.9 eV against a measured 8.9 (Afanas'ev and Stesmans, 2000)."], "quench_ps": 13.8, "partly_crystallised": false, "density_g_cm3": 3.029, "optical_permittivity_zz": 2.83, "gap_ev": {"r2scan": 3.296, "hse06": 4.318, "dielectric_dependent_pbe0": 6.049, "dielectric_dependent_pbe0_with_vibrations": 5.724}, "cations": {"Ge": {"anions_around": 4.167, "median_bond_angstrom": 1.767}, "Mg": {"anions_around": 4.509, "median_bond_angstrom": 2.005}}, "largest_force_left_ev_angstrom": 0.022, "structure_from_learned_potential": {"lattice_angstrom": [[11.587, 0.0, 0.0], [0.0, 11.587, 0.0], [0.0, 0.0, 11.587]], "sites_fractional": [["O", 0.1058, 0.9917, 0.3046], ["O", 0.3346, 0.8242, 0.9203], ["O", 0.8286, 0.6318, 0.3601], ["O", 0.9994, 0.0687, 0.8046], ["Mg", 0.5562, 0.0753, 0.8869], ["O", 0.5847, 0.2088, 0.7822], ["Mg", 0.4759, 0.5745, 0.2616], ["Mg", 0.3246, 0.6648, 0.0193], ["Mg", 0.7814, 0.0181, 0.2965], ["O", 0.8803, 0.6855, 0.6024], ["Mg", 0.0506, 0.8574, 0.402], ["O", 0.6239, 0.715, 0.7526], ["Mg", 0.5392, 0.209, 0.6132], ["Ge", 0.884, 0.5822, 0.4942], ["O", 0.3172, 0.4326, 0.7583], ["Mg", 0.9791, 0.2352, 0.6084], ["O", 0.031, 0.9225, 0.0311], ["O", 0.383, 0.4071, 0.3059], ["O", 0.2618, 0.7687, 0.1431], ["Mg", 0.8564, 0.7785, 0.275], ["O", 0.0237, 0.7463, 0.2614], ["Mg", 0.0714, 0.6933, 0.599], ["O", 0.5005, 0.2459, 0.2208], ["Mg", 0.5909, 0.2685, 0.0741], ["O", 0.3911, 0.5415, 0.1138], ["Mg", 0.0238, 0.2455, 0.8745], ["Ge", 0.3349, 0.5827, 0.7773], ["Mg", 0.084, 0.9865, 0.669], ["Mg", 0.8593, 0.8986, 0.0162], ["O", 0.4388, 0.5772, 0.632], ["O", 0.5385, 0.8313, 0.0421], ["Mg", 0.2755, 0.0098, 0.2991], ["Mg", 0.8681, 0.381, 0.9832], ["O", 0.8162, 0.162, 0.3847], ["O", 0.2359, 0.4527, 0.5331], ["Mg", 0.1579, 0.432, 0.6833], ["O", 0.0616, 0.5677, 0.7253], ["Ge", 0.0836, 0.0058, 0.9143], ["Mg", 0.6578, 0.9421, 0.0994], ["O", 0.8587, 0.8982, 0.3958], ["O", 0.11, 0.1205, 0.578], ["O", 0.3785, 0.2401, 0.6517], ["O", 0.8462, 0.4498, 0.5532], ["Mg", 0.5402, 0.3529, 0.3532], ["O", 0.0399, 0.3776, 0.9883], ["Mg", 0.734, 0.2845, 0.7768], ["Mg", 0.6406, 0.7131, 0.1126], ["O", 0.6071, 0.1025, 0.0501], ["O", 0.5766, 0.7138, 0.2746], ["Mg", 0.8636, 0.8494, 0.5621], ["O", 0.7602, 0.9916, 0.9124], ["Mg", 0.1084, 0.4292, 0.4255], ["O", 0.0169, 0.2865, 0.4471], ["Mg", 0.3772, 0.8827, 0.0774], ["O", 0.7799, 0.951, 0.6643], ["Mg", 0.7508, 0.4579, 0.1803], ["Mg", 0.0739, 0.5292, 0.8997], ["Mg", 0.7533, 0.0867, 0.5432], ["O", 0.2654, 0.6958, 0.6918], ["O", 0.1653, 0.9258, 0.8143], ["O", 0.8707, 0.5764, 0.1262], ["O", 0.0304, 0.5751, 0.4562], ["O", 0.3789, 0.1116, 0.8955], ["O", 0.2735, 0.1466, 0.3995], ["Mg", 0.2703, 0.7625, 0.314], ["Mg", 0.6664, 0.6133, 0.3696], ["O", 0.6553, 0.5758, 0.0126], ["O", 0.3673, 0.8912, 0.3666], ["Mg", 0.0956, 0.7812, 0.1158], ["Mg", 0.7802, 0.1461, 0.0257], ["O", 0.2591, 0.2746, 0.1388], ["O", 0.6186, 0.481, 0.2807], ["O", 0.3551, 0.033, 0.1514], ["Mg", 0.2694, 0.5173, 0.2541], ["Mg", 0.5323, 0.8576, 0.3553], ["Mg", 0.4995, 0.7844, 0.8804], ["Mg", 0.2838, 0.1296, 0.5726], ["Mg", 0.1006, 0.3342, 0.1411], ["Mg", 0.5119, 0.0839, 0.1978], ["O", 0.8727, 0.4073, 0.2905], ["O", 0.2287, 0.6005, 0.898], ["O", 0.0374, 0.6839, 0.9869], ["O", 0.7477, 0.3188, 0.0838], ["Mg", 0.5189, 0.9583, 0.6296], ["O", 0.6176, 0.9759, 0.2653], ["O", 0.6493, 0.6046, 0.5324], ["Ge", 0.9107, 0.2709, 0.3345], ["Mg", 0.6795, 0.4465, 0.5883], ["O", 0.4742, 0.3447, 0.9799], ["Mg", 0.7119, 0.5905, 0.8474], ["Mg", 0.1926, 0.7584, 0.8383], ["O", 0.8816, 0.5294, 0.8928], ["O", 0.8194, 0.1936, 0.6543], ["Mg", 0.291, 0.6138, 0.5124], ["Mg", 0.3444, 0.967, 0.8095], ["O", 0.5345, 0.9308, 0.7969], ["O", 0.8096, 0.7507, 0.9132], ["O", 0.589, 0.0728, 0.5362], ["O", 0.5035, 0.8044, 0.5468], ["O", 0.8484, 0.039, 0.138], ["O", 0.0276, 0.3375, 0.7313], ["O", 0.7737, 0.8157, 0.1356], ["O", 0.1968, 0.7568, 0.4712], ["O", 0.1159, 0.4636, 0.2554], ["Mg", 0.2919, 0.1438, 0.0368], ["Ge", 0.5542, 0.6797, 0.6199], ["Ge", 0.8886, 0.6471, 0.9933], ["O", 0.5527, 0.3549, 0.5241], ["Mg", 0.0156, 0.0541, 0.1686], ["O", 0.0298, 0.8628, 0.5783], ["Mg", 0.4199, 0.2679, 0.8227], ["O", 0.0143, 0.2121, 0.2345], ["O", 0.3465, 0.6248, 0.3539], ["O", 0.4481, 0.6189, 0.8744], ["O", 0.1251, 0.1291, 0.99], ["O", 0.8495, 0.232, 0.8936], ["Mg", 0.909, 0.4795, 0.7196], ["Mg", 0.7131, 0.8667, 0.7972], ["O", 0.7238, 0.4493, 0.7512], ["Mg", 0.3911, 0.3987, 0.5914], ["Mg", 0.3322, 0.2513, 0.2911], ["Mg", 0.833, 0.0747, 0.7792], ["Mg", 0.5092, 0.5075, 0.9819], ["Mg", 0.9801, 0.5696, 0.268], ["Mg", 0.3935, 0.3707, 0.1261], ["Mg", 0.1029, 0.1364, 0.4064], ["Mg", 0.3238, 0.8531, 0.5306], ["O", 0.3409, 0.9796, 0.6373]]}, "structure_after_r2scan": {"lattice_angstrom": [[11.851, -0.111, -0.115], [-0.111, 11.712, 0.225], [-0.115, 0.225, 11.242]], "sites_fractional": [["O", 0.1079, 0.992, 0.3053], ["O", 0.3384, 0.8261, 0.9153], ["O", 0.8248, 0.6268, 0.3498], ["O", 0.9926, 0.0619, 0.8037], ["Mg", 0.5634, 0.0706, 0.8878], ["O", 0.5875, 0.212, 0.7889], ["Mg", 0.4738, 0.5709, 0.2688], ["Mg", 0.3282, 0.6677, 0.0213], ["Mg", 0.7832, 0.0088, 0.2997], ["O", 0.8861, 0.6814, 0.5959], ["Mg", 0.0512, 0.8537, 0.3982], ["O", 0.6239, 0.7157, 0.7553], ["Mg", 0.5363, 0.2137, 0.6184], ["Ge", 0.8834, 0.5794, 0.4881], ["O", 0.3149, 0.4368, 0.7609], ["Mg", 0.9785, 0.2279, 0.6117], ["O", 0.0249, 0.9252, 0.0355], ["O", 0.3878, 0.4027, 0.3138], ["O", 0.2609, 0.7721, 0.138], ["Mg", 0.8612, 0.775, 0.2691], ["O", 0.0227, 0.7445, 0.2549], ["Mg", 0.0697, 0.6895, 0.5959], ["O", 0.5011, 0.2442, 0.2254], ["Mg", 0.5898, 0.2699, 0.0737], ["O", 0.393, 0.5409, 0.1154], ["Mg", 0.0228, 0.2469, 0.8804], ["Ge", 0.3339, 0.5852, 0.7784], ["Mg", 0.0785, 0.9836, 0.6702], ["Mg", 0.8529, 0.9031, 0.0156], ["O", 0.4361, 0.5803, 0.632], ["O", 0.536, 0.8349, 0.043], ["Mg", 0.2748, 0.0077, 0.3034], ["Mg", 0.8721, 0.3841, 0.9861], ["O", 0.8169, 0.1563, 0.3814], ["O", 0.2318, 0.4515, 0.5303], ["Mg", 0.1589, 0.4281, 0.686], ["O", 0.0665, 0.5618, 0.7216], ["Ge", 0.0826, 0.0065, 0.9157], ["Mg", 0.6556, 0.9427, 0.1019], ["O", 0.8698, 0.8897, 0.3901], ["O", 0.1102, 0.1202, 0.5817], ["O", 0.3779, 0.2422, 0.6545], ["O", 0.8387, 0.4506, 0.5527], ["Mg", 0.5447, 0.3517, 0.3557], ["O", 0.0409, 0.3806, 0.9878], ["Mg", 0.7372, 0.283, 0.7803], ["Mg", 0.6366, 0.7152, 0.1136], ["O", 0.6093, 0.1055, 0.0564], ["O", 0.5696, 0.711, 0.2766], ["Mg", 0.8691, 0.8478, 0.5628], ["O", 0.7466, 0.9928, 0.9112], ["Mg", 0.1013, 0.4254, 0.4265], ["O", 0.0132, 0.2823, 0.4464], ["Mg", 0.3785, 0.887, 0.076], ["O", 0.7848, 0.952, 0.6573], ["Mg", 0.7474, 0.467, 0.1722], ["Mg", 0.0794, 0.5326, 0.9], ["Mg", 0.7457, 0.0937, 0.5439], ["O", 0.2688, 0.7006, 0.6868], ["O", 0.1658, 0.9305, 0.8198], ["O", 0.8786, 0.5792, 0.1172], ["O", 0.0249, 0.5677, 0.4492], ["O", 0.384, 0.1089, 0.8999], ["O", 0.2711, 0.1429, 0.4016], ["Mg", 0.27, 0.7591, 0.3121], ["Mg", 0.6666, 0.6134, 0.3681], ["O", 0.6558, 0.5786, 0.0168], ["O", 0.364, 0.8857, 0.3692], ["Mg", 0.0983, 0.7834, 0.1104], ["Mg", 0.7772, 0.1527, 0.0334], ["O", 0.2616, 0.2741, 0.1395], ["O", 0.6189, 0.482, 0.2795], ["O", 0.3592, 0.0329, 0.1553], ["Mg", 0.2718, 0.5081, 0.2633], ["Mg", 0.525, 0.8487, 0.3573], ["Mg", 0.4978, 0.7883, 0.8777], ["Mg", 0.2811, 0.1302, 0.578], ["Mg", 0.1061, 0.3324, 0.1424], ["Mg", 0.5153, 0.0826, 0.2066], ["O", 0.8738, 0.403, 0.2801], ["O", 0.2313, 0.6031, 0.899], ["O", 0.0461, 0.6904, 0.9749], ["O", 0.7434, 0.3246, 0.0795], ["Mg", 0.5095, 0.9621, 0.6197], ["O", 0.6183, 0.9699, 0.2737], ["O", 0.6459, 0.6088, 0.5352], ["Ge", 0.9093, 0.2673, 0.3289], ["Mg", 0.6772, 0.4511, 0.5928], ["O", 0.4746, 0.3503, 0.9798], ["Mg", 0.715, 0.5886, 0.8482], ["Mg", 0.1966, 0.7622, 0.8366], ["O", 0.8858, 0.5354, 0.8863], ["O", 0.8177, 0.1952, 0.6562], ["Mg", 0.2852, 0.6123, 0.5147], ["Mg", 0.346, 0.971, 0.8102], ["O", 0.5353, 0.9333, 0.7909], ["O", 0.8201, 0.7601, 0.9073], ["O", 0.5844, 0.0848, 0.5374], ["O", 0.5032, 0.8066, 0.5465], ["O", 0.8478, 0.0374, 0.1386], ["O", 0.028, 0.3341, 0.7289], ["O", 0.7665, 0.8175, 0.136], ["O", 0.1901, 0.7513, 0.4665], ["O", 0.1185, 0.4617, 0.2531], ["Mg", 0.2931, 0.1444, 0.0381], ["Ge", 0.5521, 0.6805, 0.6203], ["Ge", 0.9003, 0.6539, 0.9815], ["O", 0.5513, 0.361, 0.53], ["Mg", 0.0115, 0.0515, 0.1706], ["O", 0.0336, 0.8578, 0.5819], ["Mg", 0.4269, 0.2658, 0.8283], ["O", 0.0128, 0.2091, 0.2322], ["O", 0.3447, 0.6222, 0.3557], ["O", 0.4461, 0.6252, 0.8759], ["O", 0.1283, 0.1297, 0.9864], ["O", 0.8553, 0.2321, 0.9004], ["Mg", 0.9135, 0.4769, 0.7176], ["Mg", 0.7072, 0.8702, 0.7913], ["O", 0.7243, 0.447, 0.7588], ["Mg", 0.3883, 0.401, 0.5886], ["Mg", 0.3393, 0.2471, 0.2958], ["Mg", 0.8311, 0.0725, 0.7805], ["Mg", 0.5105, 0.5122, 0.9838], ["Mg", 0.9839, 0.5677, 0.2614], ["Mg", 0.3939, 0.3718, 0.1258], ["Mg", 0.1035, 0.1363, 0.4042], ["Mg", 0.3147, 0.845, 0.5387], ["O", 0.3388, 0.9779, 0.6342]]}, "run_times": ["r²SCAN and HSE06 on the channel's crystal in our DFT code (8 atoms): 279 s on 16 vCPUs (AMD EPYC).", "melt, quench and vibrations of the glass with PET-MAD, 6 runs (128 atoms): 1,660 to 3,538 s each on 4 vCPUs (AMD EPYC, Intel Xeon).", "r²SCAN relaxation of the glass in our DFT code, 6 runs (128 atoms): 88 to 801 s each on 16 vCPUs (AMD EPYC, Intel Xeon).", "levels of the glass in our DFT code, once with HSE06 and twice with dielectric-dependent PBE0, 6 runs (128 atoms): 299 to 597 s each on 16 vCPUs (AMD EPYC, Intel Xeon).", "melt and quench of the insulator on the channel with PET-MAD, 10 runs (276 atoms): 666 to 2,208 s each on 16 vCPUs (AMD EPYC, Intel Xeon).", "r²SCAN relaxation of the stack in our DFT code, 10 runs (276 atoms): 274 to 683 s each on 16 vCPUs (AMD EPYC, Intel Xeon)."]}